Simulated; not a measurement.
{"formula": "CaCo4O8", "space_group": "C2/m", "property": "magnetic ordering temperature, exchange couplings and magnons", "method": {"name": "r²SCAN+U (U = 2.3 eV on Co) fit to collinear orders' energies, with a classical Monte Carlo", "program": "The DFT code and UppASD 6.0.2", "known_error": "On oxides and fluorides with a U it was mostly too low, and came within a quarter of the measured ordering temperature for 7 of 9 in our first test but only 1 of 11 in a second, where it gave 0.1 to 2 times the measured one, and it was far too high for a ferromagnetic iodide."}, "notes": ["The couplings are from the energies of collinear orders, with the relaxed crystal held. 16 runs were made, in cells of up to 26 atoms. The k-meshes have 80 to 160 points.", "The magnons are from linear spin-wave theory without anisotropy.", "The Curie–Weiss temperature is much rougher than an ordering temperature, and can have the wrong sign where couplings compete.", "A coupling's neighbours are the number of such pairs that an atom of its first site has, on average.", "With the same couplings, quantum spins S would have mean-field and Curie–Weiss temperatures (S + 1)/S times as large as these classical ones.", "With a U the couplings and magnons may still be too strong. Classical spins order too low, which can hide that in the temperature.", "An element's sites are numbered as they come in the structure.", "The remaining notes are on the crystal's structure and ground state.", "In our tests on oxides, the gap in r²SCAN with a U missed measured ones by 0.5 eV on average, and was about as often too wide as too narrow.", "r²SCAN+U can choose the wrong magnetic order, or give one to a crystal that really has none."], "caution": "Some of these results are doubtful; see the notes after them.", "values": {"neel_temperature_K": 27, "mean_field_temperature_K": 137, "curie_weiss_temperature_K": -72, "model_keeps_the_order": true, "magnon_bandwidth_meV": 64, "fastest_magnon_speed_km_per_s": 12, "slowest_magnon_speed_km_per_s": 6.1, "mean_spins_with_what_they_induce_μB": {"Co2": 1.0}, "chief_couplings": [{"pair": "Co2–Co2", "distance_Å": 2.79, "neighbours": 2, "spins": "opposed", "J_meV": -0.43}, {"pair": "Co2–Co2", "distance_Å": 2.87, "neighbours": 2, "spins": "parallel", "J_meV": 4.1}, {"pair": "Co2–Co2", "distance_Å": 4.32, "neighbours": 1, "spins": "opposed", "J_meV": -28.0}, {"pair": "Co2–Co2", "distance_Å": 5.19, "neighbours": 2, "spins": "opposed", "J_meV": 0.9}, {"pair": "Co2–Co2", "distance_Å": 6.38, "neighbours": 4, "spins": "parallel", "J_meV": 0.1}]}, "structure": {"cell": {"a": 12.432, "b": 2.866, "c": 8.7, "beta": 129.83}, "sites": [["Ca", "2a", 0, 0, 0], ["Co", "4i", 0.1407, 0, 0.4676], ["Co", "4i", 0.3355, 0, 0.1786], ["O", "4i", 0.0456, 0, 0.7556], ["O", "4i", 0.299, 0, 0.9327], ["O", "4i", 0.3407, 0, 0.6614], ["O", "4i", 0.3701, 0, 0.4097]], "relaxed_in": "r²SCAN+U (U = 2.3 eV on Co)", "starting_structure": "a calculated one from the Materials Project"}, "ground_state": {"method": "r²SCAN+U", "program": "dft", "energy_above_hull_meV_per_atom": 79, "magnetic_order": "antiferromagnetic"}, "notes_on_the_results": {"notes": ["Those differ slightly, which adds to the error of any difference between the runs, and can by itself fail a check.", "They are fitted to E = −Σ J e·e over pairs of unit vectors, so a positive J favours parallel spins. There are 7 couplings, out to 6.8 Å, which take in those of longer bonds. Of the couplings, 2 are too small to tell from none, and taken as none. The fit has no separate term for 2 bonds within that reach, the shortest at 4.92 Å, so their couplings are either missing or taken in by others. The model lacks a coupling between spins two steps apart along a row of neighbours, at 5.7 Å, which no order in a merely doubled cell can show. The fit misses the energies by 0.14 meV per spin, where those energies span 37 meV per spin.", "All of one atom's couplings add up to: Co2 +35.5 meV. In such a sum each counts as positive where it favours this order. In the model, parallel spins lie 27 meV per spin above this order, with the structure held.", "In the model this order is stable against every small turn, so no spiral, canting or other order lies lower. But the coupling that the model lacks, two steps along a row, can turn such an order into a spiral, and usually lowers the ordering temperature. So a spiral isn't ruled out for the crystal.", "The remaining notes are on the crystal's structure and ground state.", "The crystal's relaxation began in space group Cm with 13 atoms in the primitive cell, and ended within 0.03 Å of the higher symmetry of space group C2/m.", "Another structure of this formula, one from the Materials Project in space group C2/m too but 25% larger in volume, lies 41 meV per atom below the crystal."]}, "run_times": {"this_property": ["r²SCAN+U single point, 2 runs (13 atoms, 160 k-points, spin-polarised): 63 to 68 s each on 4 vCPUs (Intel Xeon).", "r²SCAN+U single point, 13 runs (26 atoms, spin-polarised): from 32 s (80 k-points) to 3.0 min (96 k-points) on 16 vCPUs (Intel Xeon), summing to 16 min.", "r²SCAN+U single point (26 atoms, 84 k-points, spin-polarised): 2.1 min on 16 vCPUs (Intel Xeon).", "UppASD, classical Heisenberg Monte Carlo temperature scan with the model's ground state and spin waves (2 spins and 11 couplings per cell, supercells of some thousands of spins): 31 s on 16 vCPUs (AMD EPYC).", "Together these used 5.0 vCPU-hours."]}}